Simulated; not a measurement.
{"formula": "Er3CuSnS7", "space_group": "P6_3", "property": "band gap under pressure", "method": {"name": "r²SCAN, from cells of slightly less and more volume with the shape and atoms relaxed, at 0 K", "program": "our DFT code", "known_error": "In our tests of r²SCAN on nine mostly stiff crystals without moments, the gap's dE/d ln V was on average 1.0 eV from the measured one and its dE/dP 7 meV per GPa, though a soft crystal's error per GPa can be many times that; none of those tests used our PAW files with 4f in the core."}, "notes": ["With 4f held in the core, the band edges are those of the other electrons, and the real crystal may have a 4f level between them.", "The slopes leave out spin–orbit coupling, which can change them.", "The remaining notes are on the crystal's structure and ground state.", "Er is calculated as trivalent, with its 4f electrons held in the core, so their moment and levels are left out. Its PAW file is pslibrary's, regenerated with an added f projector that was set by agreement with VASP.", "r²SCAN puts Cu's and Ag's filled d levels too high, so such a compound's gap is typically 0.6 to 1.1 eV too narrow, and can close.", "The ground state's values with spin–orbit coupling are our DFT code's without it, plus the changes that VASP finds in r²SCAN, since our DFT code can't add it with our PAW files that hold 4f electrons in the core."], "values": {"gap_slope_with_pressure_meV_per_GPa": 25.4, "gap_slope_with_log_volume_eV": -1.7, "least_direct_gap_slope_with_log_volume_eV": -1.71, "hydrostatic_bulk_modulus_GPa": 67.0}, "structure": {"cell": {"a": 9.634, "c": 6.234}, "sites": [["Er", "6c", 0.1553, 0.3604, 0], ["Cu", "2a", 0, 0, 0.1217], ["Sn", "2b", "1/3", "2/3", 0.4358], ["S", "2b", "1/3", "2/3", 0.8182], ["S", "6c", 0.0817, 0.5592, 0.2521], ["S", "6c", 0.1191, 0.2628, 0.5859]], "relaxed_in": "r²SCAN", "starting_structure": "a calculated one from the Materials Project"}, "ground_state": {"method": "r²SCAN", "program": "our DFT code", "energy_above_hull_meV_per_atom": 31, "band_gap_eV": 1.79, "band_gap_with_spin_orbit_eV": 1.77, "magnetic_order_without_4f_moments": "none"}, "notes_on_the_results": {"notes": ["With 2% less and more volume (steps of 0.02 in ln V), and the shape and atoms relaxed, the pressure changes by +1.40 and −1.28 GPa, which is a bulk modulus of 67.0 GPa. Each 1% of volume changes a by 0.27% and c by 0.45%.", "The r²SCAN gap changes by +33 meV when squeezed and by −35 meV when stretched, so dE/d ln V is −1.70 eV and dE/dP is 25.4 meV per GPa.", "The gap stays direct, so the least direct gap has nearly the same slope."]}, "run_times": {"this_property": ["Our DFT code, r²SCAN relaxation in a fixed cell, 7 runs (24 atoms, 96 k-points): from 15 s (1 step) to 49 s (5 steps) on 16 vCPUs (AMD EPYC), summing to 3.2 min.", "Our DFT code, r²SCAN single point with band energies, 3 runs (24 atoms, 36 k-points, bands at 33 k-points): 14 to 20 s each on 16 vCPUs (AMD EPYC), summing to 53 s.", "Together these used 66 vCPU-minutes."]}}